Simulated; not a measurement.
{"formula": "Ca2RhGa7", "space_group": "P-4m2", "property": "relaxed structure and formation energy", "method": {"name": "r²SCAN", "program": "dft", "known_error": "On alloys and other crystals with few anions or none in our tests, it missed measured formation enthalpies by 0.05 eV per atom and volumes by 1.5% on average. Its competing phases and elements may have used any of our builds. Put on one zero, their energies agreed within 0.13 meV per atom in nine of ten, but about one magnetic run in fifty ended in another state."}, "notes": ["A learned potential took the relaxation's first steps, and DFT finished it. No distortion of lower symmetry was looked for, except any that an order of spins or orbitals brings, so the crystal may be unstable against one.", "The hull is built from a list of measured and predicted phases of these elements, in the same method. Most of those were relaxed by a learned potential and then loosely by DFT, which in a few left the potential's cell as it was.", "In our tests the cohesive energies of 22 transition metals missed by 0.4 eV per atom on average, and a compound carries its elements' errors in proportion.", "The states at the Fermi level are averaged over about 0.1 eV.", "A label such as Ga1 counts that element's sites, in the structure's order.", "The formation energy is relative to fcc Ca, fcc Rh and α-Ga.", "Our list of phases has no other structure of this formula, so none was compared."], "values": {"formation_energy_eV_per_atom": -0.494, "energy_above_hull_meV_per_atom": 72, "cohesive_energy_eV_per_atom": 3.44, "band_gap_eV": 0.0, "states_at_fermi_level_per_eV_per_atom": 0.36, "unenhanced_sommerfeld_coefficient_mJ_per_K2_per_mol_of_atoms": 0.86, "density_g_per_cm3": 5.89, "volume_Å3_per_atom": 18.93, "magnetic_order": "none", "dimensions_of_bonding": 3, "is_polar": false, "nearest_neighbours_Å": {"Ga–Ga": 2.49, "Rh–Ga": 2.53, "Ca–Ga": 3.18}, "neighbours": {"Ca": "14 Ga at 3.18 to 3.51 Å and 2 Rh at 3.37 Å", "Rh": "8 Ga (4 at 2.53 and 4 at 2.94 Å) and 4 Ca at 3.37 Å [distorted cuboctahedron]", "Ga1": "4 Ga at 2.53 Å, 4 Rh at 2.94 Å and 4 Ca at 3.37 Å [distorted cuboctahedron]", "Ga2 and Ga3": "8 Ga (4 at 2.59 and 4 at 2.94 Å) and 4 Ca at 3.51 Å [distorted cuboctahedron]", "Ga4": "5 Ga (1 at 2.49 and 4 at 2.59 Å) and 4 Ca at 3.20 Å", "Ga5": "3 Ga (1 at 2.49 and 2 at 2.53 Å), 2 Rh at 2.53 Å and 4 Ca at 3.18 Å"}, "lowest_mixture_of_other_formulas": [{"formula": "Ca2Rh3Ga9", "space_group": "C2/c", "share_of_atoms": 0.467, "formation_energy_eV_per_atom": -0.653, "structure_is_from": "Alexandria"}, {"formula": "CaGa4", "space_group": "I4/mmm", "share_of_atoms": 0.333, "formation_energy_eV_per_atom": -0.422, "structure_is_from": "the Materials Project"}, {"formula": "CaGa2", "space_group": "P6_3/mmc", "share_of_atoms": 0.2, "formation_energy_eV_per_atom": -0.601, "structure_is_from": "the Materials Project"}], "energy_above_that_mixture_meV_per_atom": 72}, "structure": {"cell": {"a": 4.155, "c": 10.969}, "sites": [["Ca", "2g", 0, 0.5, 0.2419], ["Rh", "1a", 0, 0, 0], ["Ga", "1b", 0.5, 0.5, 0], ["Ga", "1c", 0.5, 0.5, 0.5], ["Ga", "1d", 0, 0, 0.5], ["Ga", "2g", 0, 0.5, 0.6414], ["Ga", "2g", 0, 0.5, 0.8688]], "relaxed_in": "r²SCAN", "before_relaxation": {"source": "a calculated one from the Alexandria database", "space_group": "P-4m2", "cell": {"a": 4.263, "c": 10.877}, "sites": [["Ca", "2g", 0, 0.5, 0.2414], ["Rh", "1a", 0, 0, 0], ["Ga", "1b", 0.5, 0.5, 0], ["Ga", "1c", 0.5, 0.5, 0.5], ["Ga", "1d", 0, 0, 0.5], ["Ga", "2g", 0, 0.5, 0.6402], ["Ga", "2g", 0, 0.5, 0.8718]]}}, "notes_on_the_results": {"notes": ["No lower state came from starting with parallel or opposed spins. The first, coarse run had moments, which died in the relaxation."]}, "run_times": {"relaxation_and_ground_state": ["The learned potential PET-MAD, first guess at the structure, which DFT may not use (10 atoms): 12 s on 4 vCPUs (AMD EPYC).", "r²SCAN single point, 7 runs (10 atoms): from 10 s (256 k-points, light settings) to 24 s (196 k-points, spin-polarised, light settings) on 4 vCPUs (AMD EPYC), summing to 1.9 min.", "r²SCAN single point, 3 runs (20 atoms, spin-polarised, light settings): from 11 s (100 k-points) to 19 s (128 k-points) on 16 vCPUs (AMD EPYC), summing to 46 s.", "r²SCAN relaxation, 2 runs (10 atoms, 196 k-points, spin-polarised, 6 steps): 15 to 18 s each on 16 vCPUs (AMD EPYC).", "r²SCAN single point with band energies (10 atoms, 256 k-points, bands at 115 k-points): 13 s on 16 vCPUs (AMD EPYC).", "Together these used 33 vCPU-minutes."]}}